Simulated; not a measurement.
{"material": "amorphous La₀.₉Sc₀.₁O₁.₀₉N₀.₂₇ on 4H-SiC", "family": "amorphous insulators on GaN and silicon carbide", "design": {"channel": "4H-SiC", "host": "La", "guest": "Sc", "share": 0.1, "nitrogen": 0.2}, "what": "one cell of amorphous La₀.₉Sc₀.₁O₁.₀₉N₀.₂₇", "formula": "La35Sc4N11O42", "method": "Quenched from the melt with the learned potential PET-MAD, which also gave the vibrations, and relaxed with its cell in r²SCAN (our DFT code). The gap with vibrations is from one snapshot, so its difference from the gap at rest is noisy. A gap is at Γ. It passes over one filled level for every 20 anions, and up to as many empty ones that are spread over fewer than ten atoms. The optical permittivity is from r²SCAN in VASP.", "check_against_measurements": {"summary": "Barriers for holes were compared with 18 photoemission values from three groups, mostly of simple oxides on GaN. A change of insulator within one group's values was 0.63 eV off, against 1.03 eV for predicting no change, but among the metal oxides alone it was hardly better than predicting no change. Barriers for electrons failed the same check (1.6 eV off, no better than no change), and oxynitrides, the interface's own dipole and the other properties are unchecked.", "properties": {"barrier for holes": {"bar": "missed, with an error in a change of 0.63 eV, where 0.5 was allowed and predicting no change gives 1.03", "least_change_taken_as_resolved": "0.65 eV"}}, "failed": {"barrier for electrons": "an error in a change of 1.63 eV, against a bar of 0.50 and 1.60 for predicting no change"}}, "known_limit": "Against 12 measured cases on GaN and SiC, ten of this method's conduction edges were within about 0.8 eV, as often high as low. MgO's was about 3 eV too low, and that of an oxide of Al and Ti 1.5 eV too high. So a change in the barrier for electrons between insulators was no better than predicting none.", "caveats": ["By our own rule, a cell is partly crystallised if its cations' strongest Bragg peak is over half a perfect crystal's. Glassy ones have 0.15 to 0.4 of it, and some lie between.", "The hybrid's gaps of these glasses can miss those of real films by about 2 eV either way. Silica's is 9.9 eV against a measured 8.9 (Afanas'ev and Stesmans, 2000), and MgO's barriers on GaN are 2.3 eV for holes and 0.1 for electrons, against a measured 1.2 and 2.8 (Supardan and colleagues, 2019)."], "quench_ps": 13.8, "partly_crystallised": false, "density_g_cm3": 5.941, "optical_permittivity_zz": 4.946, "gap_ev": {"r2scan": 2.614, "hse06": 3.376, "dielectric_dependent_pbe0": 3.757, "dielectric_dependent_pbe0_with_vibrations": 3.641}, "cations": {"La": {"anions_around": 6.0, "median_bond_angstrom": 2.477}, "Sc": {"anions_around": 4.75, "median_bond_angstrom": 2.063}}, "largest_force_left_ev_angstrom": 0.053, "structure_from_learned_potential": {"lattice_angstrom": [[11.753, 0.0, 0.0], [0.0, 11.753, 0.0], [0.0, 0.0, 11.753]], "sites_fractional": [["La", 0.1943, 0.52, 0.2159], ["Sc", 0.2853, 0.177, 0.802], ["La", 0.2712, 0.1211, 0.1726], ["La", 0.0238, 0.2556, 0.2775], ["Sc", 0.5892, 0.8076, 0.4995], ["La", 0.6399, 0.2482, 0.1364], ["La", 0.5685, 0.5641, 0.0925], ["La", 0.2158, 0.4518, 0.7271], ["N", 0.5738, 0.2591, 0.4547], ["La", 0.3498, 0.3659, 0.0192], ["N", 0.749, 0.6426, 0.1441], ["O", 0.9193, 0.6984, 0.3751], ["La", 0.6907, 0.8374, 0.1539], ["La", 0.8749, 0.5266, 0.7301], ["N", 0.6432, 0.4304, 0.2383], ["N", 0.7907, 0.4915, 0.5424], ["O", 0.3209, 0.1259, 0.6302], ["La", 0.3879, 0.9361, 0.6769], ["N", 0.3346, 0.9587, 0.079], ["Sc", 0.556, 0.427, 0.8461], ["La", 0.8443, 0.459, 0.1198], ["O", 0.7372, 0.0734, 0.4553], ["La", 0.5444, 0.0804, 0.3762], ["O", 0.2623, 0.8307, 0.5612], ["O", 0.7234, 0.8391, 0.599], ["La", 0.4889, 0.9881, 0.9613], ["La", 0.2352, 0.2551, 0.4893], ["O", 0.908, 0.4178, 0.9066], ["La", 0.698, 0.0303, 0.662], ["La", 0.3341, 0.7934, 0.1961], ["O", 0.6518, 0.0418, 0.0929], ["La", 0.7294, 0.604, 0.3436], ["O", 0.8531, 0.2509, 0.1195], ["La", 0.7832, 0.266, 0.8556], ["O", 0.5233, 0.7072, 0.6217], ["O", 0.4819, 0.8333, 0.8352], ["La", 0.0131, 0.1129, 0.6739], ["La", 0.0983, 0.7683, 0.6715], ["O", 0.0345, 0.9437, 0.7788], ["La", 0.1577, 0.9493, 0.9597], ["O", 0.5291, 0.5841, 0.4213], ["O", 0.3881, 0.499, 0.1728], ["O", 0.1701, 0.3294, 0.1451], ["O", 0.164, 0.8953, 0.2593], ["N", 0.639, 0.3653, 0.9792], ["O", 0.1418, 0.3996, 0.3789], ["N", 0.0691, 0.1562, 0.4547], ["O", 0.9295, 0.1439, 0.8943], ["O", 0.5382, 0.0821, 0.759], ["O", 0.0703, 0.1117, 0.1121], ["La", 0.6004, 0.5105, 0.5944], ["La", 0.8862, 0.0505, 0.0804], ["O", 0.2957, 0.6325, 0.7162], ["La", 0.4856, 0.2432, 0.6396], ["O", 0.3663, 0.4207, 0.5612], ["N", 0.6649, 0.8088, 0.347], ["O", 0.5267, 0.9655, 0.5312], ["Sc", 0.9049, 0.8707, 0.8587], ["O", 0.3035, 0.0063, 0.8355], ["O", 0.1853, 0.4739, 0.9262], ["N", 0.0539, 0.5604, 0.6434], ["La", 0.1733, 0.9681, 0.4352], ["O", 0.0115, 0.5714, 0.1361], ["O", 0.7446, 0.9271, 0.8355], ["O", 0.3994, 0.3217, 0.8126], ["O", 0.9035, 0.7095, 0.8032], ["O", 0.4413, 0.2447, 0.1717], ["O", 0.213, 0.697, 0.0812], ["O", 0.6384, 0.339, 0.7173], ["O", 0.2579, 0.1936, 0.9715], ["O", 0.8268, 0.191, 0.6631], ["La", 0.056, 0.6312, 0.9522], ["La", 0.0695, 0.278, 0.9615], ["O", 0.8719, 0.9236, 0.2378], ["O", 0.5077, 0.7645, 0.0837], ["N", 0.9707, 0.8601, 0.0173], ["La", 0.7758, 0.282, 0.478], ["O", 0.0176, 0.9082, 0.5411], ["La", 0.9946, 0.529, 0.4514], ["La", 0.3431, 0.6356, 0.5198], ["La", 0.6536, 0.755, 0.7768], ["La", 0.0077, 0.7772, 0.2032], ["N", 0.1367, 0.2522, 0.7549], ["O", 0.6623, 0.5608, 0.7821], ["O", 0.2484, 0.6569, 0.3492], ["O", 0.3295, 0.1106, 0.3727], ["La", 0.8481, 0.8982, 0.4303], ["O", 0.8938, 0.3935, 0.3286], ["O", 0.1665, 0.768, 0.8611], ["La", 0.4754, 0.4029, 0.3326], ["La", 0.3477, 0.695, 0.8977], ["O", 0.4476, 0.5308, 0.9286]]}, "structure_after_r2scan": {"lattice_angstrom": [[12.058, -0.072, -0.532], [-0.072, 11.217, 0.077], [-0.532, 0.077, 12.151]], "sites_fractional": [["La", 0.2031, 0.525, 0.2043], ["Sc", 0.2732, 0.1608, 0.8078], ["La", 0.2612, 0.124, 0.1896], ["La", 0.0148, 0.2574, 0.2776], ["Sc", 0.5784, 0.7785, 0.4661], ["La", 0.6441, 0.2359, 0.1405], ["La", 0.5704, 0.5591, 0.0959], ["La", 0.2282, 0.4591, 0.7424], ["N", 0.5717, 0.2892, 0.4837], ["La", 0.3497, 0.355, 0.0237], ["N", 0.7494, 0.6337, 0.1447], ["O", 0.9342, 0.7116, 0.3734], ["La", 0.7042, 0.8341, 0.1638], ["La", 0.9053, 0.5218, 0.7007], ["N", 0.6406, 0.4177, 0.2527], ["N", 0.7776, 0.4868, 0.5446], ["O", 0.2919, 0.1084, 0.6426], ["La", 0.3929, 0.9106, 0.6862], ["N", 0.3424, 0.9643, 0.1074], ["Sc", 0.5498, 0.41, 0.8534], ["La", 0.8477, 0.4643, 0.1209], ["O", 0.7181, 0.0772, 0.4494], ["La", 0.5178, 0.0741, 0.4016], ["O", 0.2519, 0.8314, 0.5678], ["O", 0.7079, 0.8466, 0.5815], ["La", 0.4829, 0.9649, 0.9918], ["La", 0.2213, 0.2753, 0.4976], ["O", 0.9265, 0.4428, 0.9073], ["La", 0.711, 0.0441, 0.6492], ["La", 0.3484, 0.8026, 0.2215], ["O", 0.6591, 0.0345, 0.0789], ["La", 0.7485, 0.5872, 0.3524], ["O", 0.8439, 0.2416, 0.1581], ["La", 0.7858, 0.3002, 0.8468], ["O", 0.5081, 0.7302, 0.6163], ["O", 0.5036, 0.8228, 0.8428], ["La", 0.015, 0.1238, 0.6586], ["La", 0.1049, 0.7775, 0.6836], ["O", 0.042, 0.9641, 0.792], ["La", 0.1656, 0.941, 0.9749], ["O", 0.5341, 0.5962, 0.4311], ["O", 0.3921, 0.5113, 0.1678], ["O", 0.1918, 0.332, 0.1327], ["O", 0.177, 0.9226, 0.2723], ["N", 0.6494, 0.3679, 0.9894], ["O", 0.1509, 0.3955, 0.3568], ["N", 0.0594, 0.1712, 0.4556], ["O", 0.9082, 0.1652, 0.9096], ["O", 0.522, 0.0408, 0.6006], ["O", 0.0621, 0.1224, 0.116], ["La", 0.5986, 0.4857, 0.5915], ["La", 0.883, 0.0519, 0.0717], ["O", 0.3023, 0.6604, 0.7278], ["La", 0.4591, 0.2358, 0.6347], ["O", 0.3526, 0.4327, 0.5871], ["N", 0.6878, 0.7895, 0.3452], ["O", 0.4499, 0.8774, 0.399], ["Sc", 0.9141, 0.8767, 0.8501], ["O", 0.3236, 0.9824, 0.8501], ["O", 0.1984, 0.4887, 0.9328], ["N", 0.0723, 0.5615, 0.6295], ["La", 0.175, 0.9781, 0.4502], ["O", 0.0159, 0.5743, 0.1418], ["O", 0.7572, 0.9271, 0.8102], ["O", 0.3906, 0.2956, 0.8219], ["O", 0.9257, 0.7111, 0.7859], ["O", 0.4468, 0.2374, 0.1822], ["O", 0.2021, 0.7238, 0.1002], ["O", 0.6107, 0.2836, 0.7468], ["O", 0.2445, 0.1726, 0.9709], ["O", 0.8374, 0.213, 0.6495], ["La", 0.0488, 0.6336, 0.9582], ["La", 0.0738, 0.2805, 0.9575], ["O", 0.8798, 0.9295, 0.2397], ["O", 0.5038, 0.7714, 0.0873], ["N", 0.9743, 0.8578, 0.0122], ["La", 0.7729, 0.2889, 0.4592], ["O", 0.0199, 0.9224, 0.5519], ["La", 0.0389, 0.5518, 0.4301], ["La", 0.3381, 0.6448, 0.53], ["La", 0.6526, 0.749, 0.7574], ["La", 0.0246, 0.7906, 0.2086], ["N", 0.1329, 0.2631, 0.7612], ["O", 0.6527, 0.5331, 0.7777], ["O", 0.2115, 0.6481, 0.3654], ["O", 0.3239, 0.1463, 0.3922], ["La", 0.8451, 0.8963, 0.4301], ["O", 0.9031, 0.4228, 0.3285], ["O", 0.1678, 0.7638, 0.8727], ["La", 0.4778, 0.3968, 0.3262], ["La", 0.3494, 0.6941, 0.9125], ["O", 0.4469, 0.5181, 0.9272]]}, "run_times": ["r²SCAN and HSE06 on the channel's crystal in our DFT code (8 atoms): 8 s on 16 vCPUs (Intel Xeon).", "melt, quench and vibrations of the glass with PET-MAD, 6 runs (92 atoms): 1,493 to 1,580 s each on 4 vCPUs (AMD EPYC).", "r²SCAN relaxation of the glass in our DFT code, 6 runs (92 atoms): 249 to 747 s each on 16 vCPUs (AMD EPYC, Intel Xeon).", "levels of the glass in our DFT code, once with HSE06 and twice with dielectric-dependent PBE0, 6 runs (92 atoms): 270 to 1,005 s each on 16 vCPUs (AMD EPYC, Intel Xeon).", "melt and quench of the insulator on the channel with PET-MAD, 10 runs (271 atoms): 1,049 to 1,823 s each on 16 vCPUs (AMD EPYC).", "r²SCAN relaxation of the stack in our DFT code, 10 runs (367 atoms): 243 to 1,131 s each on 16 vCPUs (AMD EPYC, Intel Xeon)."]}